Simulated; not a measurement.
{"fragment": "B", "formula": "B", "face": "Ru(0001)", "about": "Part of a network of reactions for the thermal atomic layer deposition of Ru on itself. The slab was cut from the crystal at rev-vdW-DF2's lattice (a = 2.711, c = 4.276 Å), and is 6.4 Å thick, with its lowest 50% of atoms held. In rev-vdW-DF2's tests of this slab with Cl, CO and an adatom, a finer k-mesh than the energies' moved an energy of adsorption by up to 0.01 eV (0.5%), a wider cell (where the site was the same) by 0.01 eV (0.6%), and more held layers by 0.07 eV (3.3%), where the percentages are of those energies' mean size.", "method": "Plane-wave PAW DFT. rev-vdW-DF2 made the structures and vibrations, from starts that learned potentials proposed, and r²SCAN+rVV10, optB88-vdW and RPBE are single points on those structures. optB88-vdW is close kin to rev-vdW-DF2, so their agreement shows little, and RPBE has no dispersion, so it binds large fragments too weakly. A star marks what is adsorbed. Each fragment is alone in its cell on a clean face, where a film that grows is crowded and rough. Energies are electronic, with no zero-point energy unless they say so. The slab is Ru64, with its lowest 32 atoms held, in a cell of 1.02 nm² by 20 Å, with a dipole correction. Its k-mesh is 2×2 shifted for structures and 3×3 shifted for energies, which are extrapolated from a Gaussian smearing of 0.2 eV. Each energy had a search for lower electronic states. rev-vdW-DF2's also tested for a magnet, and the other methods have spin only where it found one. Free molecules and solids were relaxed in rev-vdW-DF2 too, in cells and meshes of their own, and each method has one cutoff for them and the slab. Atoms count as bonded within 1.22 times the sum of their covalent radii plus 0.1 Å, and hollows of different stacking aren't told apart. Wavenumbers are with the slab held still, so by the reduced mass the stretch of a bond to one of its atoms is too low, by up to about half where that atom is much the lighter.", "search": "The learned potential PET-MAD relaxed 32 starts, which were made by docking it at random sites. Another learned potential relaxed 48 more starts. DFT relaxed 2 of the proposed structures.", "known_errors": ["Against 9 binding energies of H, O and small molecules on Ru, Rh and Ir, derived from measurements, the mean absolute error was 0.33 eV (29% of the mean size) in rev-vdW-DF2, 0.49 (43%) in r²SCAN+rVV10, 0.33 (29%) in optB88-vdW and 0.29 (25%) in RPBE. In rev-vdW-DF2, all of them were too strong. RPBE's error is mostly that of NH₃ and two alkanes, which it binds too weakly or not at all. In rev-vdW-DF2, 7 differences between them of over 0.2 eV (0.61 on average) were 25% off, and 100% had the right sign. So rev-vdW-DF2 missed our pass mark (0.2 eV and 25%, with differences under 50% off and 85% right in sign). Trends between faces are barely tested. No measured case had a halogen, a precursor or a large ligand, or was on Mo or a compound.", "No measured case had B, Si, P, a bare cluster or a C–C scission, and the error in an energy of formation grows with each atom.", "A random 75 early fragments were searched again, about three times as hard and from another seed. In rev-vdW-DF2 that found a state over 0.1 eV lower (3% of a mean formation energy) in 6 of them, by at most 0.8 eV. The larger ones among them had had about 50 to 65 starts on PET-MAD, where later ones have 112."], "formation_energy_eV": {"reaction": "BH3(g) → B* + 1.5 H2(g)", "rev-vdW-DF2": -1.19, "r²SCAN+rVV10": -1.31, "optB88-vdW": -1.05, "RPBE": -0.88, "range": "0.43 eV, 39% of their mean size (0.26 eV without RPBE)", "signs": "agree"}, "in_rev-vdW-DF2": {"bonded": "B to 3 Ru", "bonds_to_the_slab_Å": {"B1–Ru(s)": [2.02, 2.02, 2.02]}, "bader_charge_e": 0.01, "work_function_eV": {"clean": 5.3, "with_it": 5.38}, "d_band_centre_of_the_bonded_atoms_when_clean_eV": -1.46, "largest_move_of_a_slab_atom_Å": 0.12, "wavenumbers_cm-1": "433 437 554", "poses_and_their_eV_above_it_on_the_structures_mesh": [["B to 3 Ru", 0.0], ["B to 3 Ru", 0.38]], "structure_Å": "B1 0.00 0.00 1.19; Ru(s) -1.45 -0.84 0.06; Ru(s) 1.45 -0.84 0.05; Ru(s) 0.00 1.67 0.06"}, "run_times": ["a search for a fragment's poses with the learned potential PET-MAD (65 atoms): 33 s on 16 vCPUs (AMD EPYC).", "relaxations with a learned potential, and not DFT (65 atoms): 2 s on one shared H100.", "rev-vdW-DF2 relaxation of a slab, 3 runs (64 to 65 atoms): 28 to 41 s each on 16 vCPUs (AMD EPYC).", "rev-vdW-DF2 single point on a slab, with a search for lower electronic states, 3 runs (64 to 65 atoms): 18 to 251 s each on 16 vCPUs (AMD EPYC).", "r²SCAN+rVV10 single point on a slab, with a search for lower electronic states, 2 runs (64 to 65 atoms): 88 to 89 s each on 16 vCPUs (AMD EPYC).", "optB88-vdW single point on a slab, with a search for lower electronic states, 2 runs (64 to 65 atoms): 27 to 99 s each on 16 vCPUs (AMD EPYC, Intel Xeon).", "RPBE single point on a slab, with a search for lower electronic states, 2 runs (64 to 65 atoms): 27 to 42 s each on 16 vCPUs (AMD EPYC).", "rev-vdW-DF2 force constants of an adsorbate by finite differences in the DFT code (65 atoms): 141 s on 16 vCPUs (AMD EPYC)."]}